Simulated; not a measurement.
{"formula": "LaAg2In", "space_group": "Fm-3m", "property": "phonon-limited electrical resistivity", "method": {"name": "An attempt at harmonic phonons and their coupling to the electrons by linear response in r²SCAN, without spin–orbit coupling", "program": "dft", "known_error": "In our tests, several metals that have been made had an imaginary phonon in PBEsol, and of the 48 that didn't, three had one in r²SCAN."}, "structure": {"cell": {"a": 7.202}, "sites": [["La", "4a", 0, 0, 0], ["Ag", "8c", 0.25, 0.25, 0.25], ["In", "4b", 0.5, 0.5, 0.5]], "relaxed_in": "r²SCAN", "starting_structure": "a measured one from the Crystallography Open Database"}, "values": {"resistivity_300K_microohm_cm": null}, "ground_state": {"method": "r²SCAN", "program": "dft", "energy_above_hull_meV_per_atom": 15, "magnetic_order": "none"}, "notes_on_the_results": {"notes": ["No value is given. In r²SCAN it has an imaginary harmonic phonon, of 2.4i meV at q = (1, 0, 0) in the reciprocal axes of the cell that is given. The crystal may distort, or be held by its atoms' own motion, or the functional may be wrong. A mode this small can also come from too few k-points. Over the two modes of that frequency, Ag has 76% of the atoms' mean square displacement and La 23%. Of the mean square motion between Ag and its nearest neighbours (La and In), 9% is along the bonds and the rest across them."]}, "run_times": {"this_property": ["r²SCAN single point (4 atoms, 5×5×5 k-mesh): 6 s on 4 vCPUs (AMD EPYC).", "r²SCAN relaxation, 2 runs (4 atoms, 3 steps): 9 s (432 k-points) and 18 s (13×13×13 k-mesh) on 4 vCPUs (AMD EPYC).", "r²SCAN DFPT electron–phonon coupling with its ground state, Boltzmann resistivity and Eliashberg equations, completed despite an imaginary phonon (4 atoms, 432 k-points, 16-point q-mesh, 8,192-point fine k- and q-mesh): 6.6 min on 16 vCPUs (AMD EPYC).", "Together these used 1.8 vCPU-hours."]}}